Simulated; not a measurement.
{"material": "amorphous SiO₂/largely crystalline HfO₂ with an oxide layer of 75% Ba and 25% Ge", "family": "dipole layers between amorphous silica and largely crystalline hafnia", "design": {"dopant": "Ba", "codopant": "Ge", "share": 25}, "added_cations_1e14_per_cm2": {"Ba": 5.44, "Ge": 1.81}, "method": "Learned potentials made this structure. NEP89 quenched the two films, and PET-MAD relaxed them, and then, with every mass set to 25 u, melted the middle of the stack at 5000 K, held it at 3200 K for 4.5 ps, cooled it to 1400 K in 9 ps and then to 100 K, and relaxed it. r²SCAN at 500 eV (PAW, Γ point, dipole correction) then relaxed it for up to 12 steps, towards 0.12 eV/Å. Atoms tagged 0 stayed where the potentials put them, and those tagged 2 moved as one body. The undoped stacks' and crystalline oxides' values were calculated beforehand in the DFT code, with the same PAW files. A threshold shift is the vacuum step of a blank, which is the same stack with a layer of HfO₂, less this stack's.", "check_against_measurements": "This method missed its check: for six elements, differences between mean shifts were 0.32 V off, where 0.25 was allowed and predicting no change gives 0.44. That supports a large change's direction, and not its size. The other quantities are unchecked. No measured shift was compared for Ba. No measured shift was compared for Ge.", "limits": "There is no silicon channel, gate metal or fixed charge, and the layer was put at the interface by hand. The potentials have no explicit long-range electrostatics. PET-MAD's energies favour large dipoles more than r²SCAN's do, so it probably exaggerates differences between layers. The slab's free faces can set its gap. The melt's height is fixed by an assumed volume for each oxide, which the added thickness mostly repeats.", "note": "This is one small glass. Its step scatters from glass to glass by 0.6 to 1.2 V, depending on the layer, so only the mean of many is a prediction. A state's shares are as the DFT code divides it among the atoms, and another division would give other shares.", "zero_of_the_shifts": "The blank only adds HfO₂ to HfO₂, which should shift nothing, yet its vacuum step lies 0.26 ± 0.05 V from that of the stack with no layer, for an unknown cause. So the zero of these shifts is unsure by about that much, and those from the blank were mostly more negative than the measured ones.", "threshold_shift_of_all_cells_V": {"mean": -1.152, "standard_error": 0.093, "cells": 126, "mean_from_the_stack_with_no_layer": -0.889}, "r2SCAN": {"vacuum_step_hafnia_less_silica_eV": -1.048, "slab_gap_eV": 4.235, "highest_filled_state_shares": {"O": 0.93, "Si": 0.0, "Hf": 0.02, "Ba": 0.05, "Ge": 0.0}, "lowest_empty_state_shares": {"O": 0.53, "Si": 0.02, "Hf": 0.32, "Ba": 0.1, "Ge": 0.02}, "threshold_shift_V": -0.896, "largest_force_left_eV_per_angstrom": 0.111, "dopants": {"Ba": {"effective_coordination_number": 6.02, "oxygen_bond_angstrom": 2.732, "share_of_its_oxygens_on_Si": 0.24, "share_of_its_oxygens_on_Hf": 0.82}, "Ge": {"effective_coordination_number": 4.38, "oxygen_bond_angstrom": 1.785, "share_of_its_oxygens_on_Si": 0.38, "share_of_its_oxygens_on_Hf": 0.5}}, "Si_O_Si_bridges": 44, "oxygens_on_one_Si": 8, "O_O_bonds": 0}, "structure_from_the_learned_potentials": {"cell_angstrom": [10.5, 10.5, 30.0], "elements": "O O O O O Si Si O Si Si Si Si O O O O O O Si O O O Si O Si Si O Si Si O O O O O O Si O O O O Si O O O O Si Si Si O O O Si Si Si O O O O O O O Si O O O Si O O Si Si O O Hf Hf O Hf Hf O Hf O O O O O Hf O O O O Hf O O Hf Hf Hf Hf Hf O Hf O O Hf Hf O O O O O O O O Hf O O Hf O Hf O O O O O Hf O O Hf O O O O O Hf O O O O Hf O Hf O O O Hf O O O Ba O O O O O O O Ge Ba O Ba Ba Ge Ba Ba", "tags": "111000101010110100111100010011000101110011101011010100111101110001110000212121122211121111122121111122212111222222222221211111122122211121121222111111111111111111", "positions_angstrom": [[7.288, 0.611, 10.023], [1.116, 7.901, 9.828], [9.592, 8.783, 13.287], [3.056, 2.138, 5.496], [9.836, 2.84, 7.789], [6.588, 8.017, 8.746], [9.456, 8.51, 14.892], [6.633, 6.939, 7.542], [2.672, 8.218, 9.494], [5.746, 5.693, 7.054], [6.382, 3.809, 11.062], [9.728, 3.36, 6.235], [9.266, 9.539, 10.662], [3.92, 1.38, 14.258], [7.892, 8.933, 8.591], [2.627, 1.188, 11.834], [4.562, 0.267, 6.664], [6.863, 2.815, 7.729], [7.804, 6.348, 10.935], [0.66, 2.886, 12.481], [7.037, 2.574, 11.929], [6.688, 7.28, 10.176], [1.737, 2.535, 6.33], [1.404, 1.349, 7.406], [3.181, 6.99, 6.909], [0.368, 6.465, 10.088], [0.522, 5.616, 8.738], [4.098, 9.515, 7.53], [9.355, 9.974, 12.218], [3.578, 9.528, 13.189], [2.936, 9.624, 8.682], [5.341, 8.984, 8.419], [10.031, 4.957, 6.36], [0.198, 0.353, 12.25], [1.696, 6.51, 6.508], [1.028, 1.569, 11.58], [3.454, 8.236, 10.905], [2.029, 7.325, 13.024], [3.284, 7.019, 8.544], [5.412, 4.876, 8.415], [3.808, 0.628, 12.824], [0.614, 1.676, 9.965], [7.554, 4.764, 10.521], [1.871, 3.975, 7.099], [5.219, 4.769, 11.618], [6.883, 3.196, 6.134], [1.666, 5.719, 12.798], [4.668, 5.476, 12.959], [3.531, 8.483, 6.408], [4.367, 6.181, 16.348], [0.426, 2.668, 5.374], [3.372, 8.08, 12.501], [5.512, 3.273, 8.529], [0.095, 1.511, 8.362], [9.314, 6.682, 10.447], [7.588, 6.546, 12.502], [1.133, 5.646, 11.271], [0.675, 5.125, 13.91], [6.562, 4.777, 6.005], [5.292, 0.664, 12.048], [8.528, 9.752, 15.466], [8.496, 10.164, 9.383], [9.449, 0.382, 8.264], [4.343, 6.039, 6.329], [8.344, 2.953, 5.527], [6.819, 0.965, 11.544], [5.562, 2.846, 10.043], [4.624, 7.128, 12.99], [0.892, 5.282, 7.2], [4.426, 1.811, 6.287], [4.299, 2.592, 7.71], [5.72, 2.302, 5.439], [7.423, 1.807, 24.196], [0.3, 4.501, 20.195], [2.17, 0.663, 24.615], [0.735, 0.943, 20.597], [3.923, 1.814, 24.195], [5.816, 0.487, 16.236], [6.465, 1.75, 17.812], [2.167, 5.917, 24.623], [0.42, 3.067, 22.617], [9.17, 8.356, 24.564], [10.424, 6.472, 20.136], [5.377, 9.587, 20.905], [3.894, 3.532, 20.425], [5.675, 0.663, 24.618], [9.977, 8.627, 18.461], [4.581, 0.66, 18.388], [1.105, 0.394, 18.723], [7.215, 3.068, 20.482], [7.218, 5.056, 16.183], [0.418, 5.592, 22.808], [3.918, 7.067, 24.193], [0.615, 2.361, 17.597], [9.171, 9.724, 23.086], [5.572, 5.086, 17.459], [3.853, 1.177, 16.39], [5.661, 4.452, 21.027], [7.662, 5.646, 14.313], [9.772, 9.897, 20.859], [9.168, 5.915, 24.626], [0.42, 1.81, 24.196], [5.672, 9.728, 23.09], [6.86, 3.682, 18.628], [5.67, 5.919, 24.622], [0.292, 3.271, 15.731], [2.041, 8.146, 18.734], [0.448, 4.442, 18.206], [7.423, 0.342, 22.798], [5.67, 3.105, 24.57], [9.171, 3.102, 24.578], [2.17, 9.73, 23.087], [2.167, 8.358, 24.559], [0.419, 8.318, 22.606], [7.421, 7.064, 24.195], [0.419, 0.345, 22.8], [9.17, 4.474, 23.103], [7.43, 3.064, 22.617], [5.666, 8.359, 24.565], [5.253, 1.998, 20.53], [3.921, 8.319, 22.607], [5.717, 4.992, 14.062], [0.554, 8.32, 20.123], [2.138, 9.786, 20.95], [10.45, 2.478, 19.627], [4.045, 0.404, 20.271], [8.517, 7.232, 15.207], [7.425, 8.314, 22.608], [3.919, 5.591, 22.81], [0.222, 0.627, 16.446], [3.924, 0.345, 22.802], [5.67, 4.479, 23.1], [2.172, 3.104, 24.57], [5.169, 2.958, 16.75], [8.925, 4.222, 20.926], [8.209, 1.798, 16.753], [0.418, 7.066, 24.192], [2.941, 9.888, 16.429], [1.17, 9.363, 17.306], [9.169, 0.658, 24.616], [7.509, 1.305, 19.52], [7.422, 5.591, 22.809], [2.167, 4.477, 23.099], [3.922, 3.067, 22.613], [6.299, 6.745, 18.419], [2.587, 1.876, 20.539], [5.222, 8.434, 15.775], [7.87, 0.164, 12.508], [9.325, 1.711, 14.159], [4.024, 4.681, 18.828], [3.12, 4.991, 13.094], [0.335, 8.336, 15.717], [8.736, 4.147, 13.792], [2.485, 2.437, 17.224], [9.197, 0.864, 15.656], [8.852, 6.221, 17.794], [2.179, 4.578, 20.975], [2.092, 5.272, 16.311], [6.572, 2.442, 14.532], [10.306, 3.349, 14.02], [4.277, 7.045, 20.208], [7.592, 9.247, 19.71]]}, "structure_after_r2SCAN": {"cell_angstrom": [10.5, 10.5, 30.0], "elements": "O O O O O Si Si O Si Si Si Si O O O O O O Si O O O Si O Si Si O Si Si O O O O O O Si O O O O Si O O O O Si Si Si O O O Si Si Si O O O O O O O Si O O O Si O O Si Si O O Hf Hf O Hf Hf O Hf O O O O O Hf O O O O Hf O O Hf Hf Hf Hf Hf O Hf O O Hf Hf O O O O O O O O Hf O O Hf O Hf O O O O O Hf O O Hf O O O O O Hf O O O O Hf O Hf O O O Hf O O O Ba O O O O O O O Ge Ba O Ba Ba Ge Ba Ba", "tags": "111000101010110100111100010011000101110011101011010100111101110001110000212121122211121111122121111122212111222222222221211111122122211121121222111111111111111111", "positions_angstrom": [[7.313, 0.63, 10.012], [1.117, 7.925, 9.796], [9.684, 8.869, 13.272], [3.056, 2.138, 5.496], [9.836, 2.84, 7.789], [6.588, 8.017, 8.746], [9.593, 8.639, 14.885], [6.633, 6.939, 7.542], [2.676, 8.225, 9.49], [5.746, 5.693, 7.054], [6.41, 3.848, 11.053], [9.728, 3.36, 6.235], [9.292, 9.566, 10.658], [4.027, 1.48, 14.22], [7.892, 8.933, 8.591], [2.678, 1.274, 11.813], [4.562, 0.267, 6.664], [6.863, 2.815, 7.729], [7.836, 6.386, 10.924], [0.725, 2.968, 12.444], [7.087, 2.613, 11.898], [6.691, 7.284, 10.169], [1.737, 2.535, 6.33], [1.404, 1.349, 7.406], [3.181, 6.99, 6.909], [0.394, 6.485, 10.08], [0.522, 5.616, 8.738], [4.098, 9.515, 7.53], [9.408, 10.043, 12.201], [3.616, 9.618, 13.156], [2.936, 9.624, 8.682], [5.341, 8.984, 8.419], [10.031, 4.957, 6.36], [0.246, 0.427, 12.215], [1.696, 6.51, 6.508], [1.076, 1.644, 11.556], [3.473, 8.272, 10.885], [2.088, 7.412, 13.022], [3.284, 7.019, 8.544], [5.412, 4.876, 8.415], [3.863, 0.716, 12.8], [0.632, 1.719, 9.945], [7.588, 4.802, 10.525], [1.871, 3.975, 7.099], [5.259, 4.817, 11.617], [6.883, 3.196, 6.134], [1.744, 5.808, 12.789], [4.762, 5.578, 12.954], [3.531, 8.483, 6.408], [4.578, 6.376, 16.271], [0.426, 2.668, 5.374], [3.425, 8.163, 12.486], [5.512, 3.273, 8.529], [0.095, 1.511, 8.362], [9.342, 6.708, 10.425], [7.643, 6.659, 12.476], [1.202, 5.714, 11.264], [0.76, 5.204, 13.894], [6.562, 4.777, 6.005], [5.333, 0.708, 12.01], [8.67, 9.883, 15.459], [8.503, 10.165, 9.382], [9.449, 0.382, 8.264], [4.343, 6.039, 6.329], [8.344, 2.953, 5.527], [6.862, 1.004, 11.532], [5.57, 2.881, 10.05], [4.694, 7.226, 12.947], [0.892, 5.282, 7.2], [4.426, 1.811, 6.287], [4.299, 2.592, 7.71], [5.72, 2.302, 5.439], [7.68, 2.057, 24.139], [0.556, 4.7, 20.14], [2.428, 0.914, 24.559], [0.977, 1.151, 20.535], [4.18, 2.064, 24.139], [5.98, 0.674, 16.212], [6.628, 1.962, 17.81], [2.425, 6.167, 24.567], [0.677, 3.317, 22.56], [9.428, 8.607, 24.508], [10.677, 6.668, 20.082], [5.634, 9.836, 20.854], [4.132, 3.774, 20.374], [5.932, 0.913, 24.562], [10.195, 8.811, 18.435], [4.758, 0.854, 18.36], [1.31, 0.604, 18.655], [7.461, 3.318, 20.429], [7.408, 5.163, 16.143], [0.675, 5.842, 22.752], [4.175, 7.317, 24.136], [0.762, 2.514, 17.551], [9.428, 9.975, 23.03], [5.775, 5.3, 17.407], [4.02, 1.33, 16.367], [5.906, 4.699, 20.967], [7.789, 5.774, 14.292], [10.008, 10.116, 20.815], [9.425, 6.165, 24.569], [0.677, 2.06, 24.14], [5.929, 9.978, 23.034], [7.068, 3.904, 18.572], [5.927, 6.169, 24.566], [0.35, 3.386, 15.698], [2.263, 8.37, 18.714], [0.685, 4.618, 18.151], [7.68, 0.592, 22.741], [5.927, 3.356, 24.514], [9.428, 3.352, 24.522], [2.427, 9.981, 23.03], [2.424, 8.608, 24.502], [0.677, 8.568, 22.549], [7.678, 7.314, 24.139], [0.677, 0.595, 22.744], [9.427, 4.724, 23.047], [7.687, 3.315, 22.56], [5.924, 8.61, 24.508], [5.483, 2.241, 20.452], [4.178, 8.569, 22.55], [5.833, 5.111, 14.041], [0.779, 8.519, 20.088], [2.397, 10.026, 20.896], [10.657, 2.678, 19.6], [4.272, 0.637, 20.259], [8.669, 7.349, 15.186], [7.682, 8.564, 22.552], [4.176, 5.842, 22.753], [0.37, 0.76, 16.41], [4.181, 0.595, 22.746], [5.928, 4.73, 23.044], [2.429, 3.355, 24.514], [5.317, 3.146, 16.725], [9.169, 4.475, 20.852], [8.362, 1.934, 16.737], [0.676, 7.316, 24.136], [3.137, 10.038, 16.398], [1.357, 9.533, 17.26], [9.426, 0.908, 24.56], [7.732, 1.544, 19.484], [7.679, 5.841, 22.752], [2.425, 4.728, 23.043], [4.179, 3.317, 22.557], [6.513, 6.966, 18.324], [2.814, 2.122, 20.474], [5.426, 8.619, 15.699], [7.919, 0.219, 12.503], [9.408, 1.828, 14.123], [4.234, 4.906, 18.762], [3.206, 5.098, 13.112], [0.484, 8.496, 15.691], [8.826, 4.272, 13.707], [2.623, 2.615, 17.105], [9.339, 1.001, 15.636], [9.083, 6.364, 17.753], [2.435, 4.836, 20.922], [2.379, 5.246, 16.214], [6.706, 2.575, 14.51], [10.38, 3.457, 13.981], [4.503, 7.291, 20.139], [7.834, 9.471, 19.666]]}, "run_times": ["melt and quench of 2 cells with the learned potential PET-MAD, 64 runs (162 atoms): 2,371 to 5,927 s each on 4 vCPUs (AMD EPYC, Intel Xeon).", "r²SCAN relaxation, 126 runs (162 atoms): 121 to 983 s each on 16 vCPUs (AMD EPYC, Intel Xeon).", "HSE06 single point, 4 runs (162 atoms): 377 to 1,024 s each on 16 vCPUs (AMD EPYC, Intel Xeon).", "r²SCAN relaxation (162 atoms): 635 s on 16 vCPUs (AMD EPYC)."]}